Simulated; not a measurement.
{"formula": "YMg2Ga3", "space_group": "P-3m1", "property": "orbital make-up of the electronic states", "method": {"name": "r²SCAN, with Löwdin's projections of the states", "program": "our DFT code", "known_error": "In our tests on 61 crystals, our DFT code and VASP agreed within 0.05 eV on a centre and 1 point on a share nine times in ten, but another choice of orbitals often changes a share by 10 to 60% of itself, and typically moves a centre by 0.1 eV, or by 0.3 for an early metal's d and 0.7 for a metal's p."}, "notes": ["Our DFT code projects the states on free atoms' orbitals, made orthogonal by Löwdin's method, and our own script averages over energy, so counts and shares are approximate.", "A shell's centre is the mean energy of the middle 80% of its filled states, over all its element's atoms, and its marks are the means around their 10% and 90% points. Its count includes its share of the bonds, so a formally empty shell has one too.", "Energies are from the Fermi level, and states are counted down to −17 eV. A shell may have gaps between its marks, so its centre is a mean and needn't be a level. Weight in a distant band can pull a mark far out, and the centre too.", "Densities of states are of both spins, and are converged to about 5%, except beside narrow peaks and in dips. Those at the Fermi level are averaged over about 0.1 eV, so beside a steep edge they take in its tail.", "The rest of the states lies in shells that aren't named, such as most elements' outer s, or in no orbital, as between the atoms. Most metals' empty p shells aren't projected on, so their neighbours' counts and shares take in part of that weight.", "The d shell of Y is wide enough to take in part of the neighbours' states, so its weight in the filled states and at the Fermi level can be too high."], "structure": {"cell": {"a": 4.744, "c": 6.161}, "sites": [["Y", "1a", 0, 0, 0], ["Mg", "2d", "1/3", "2/3", 0.3209], ["Ga", "1b", 0, 0, 0.5], ["Ga", "2d", "1/3", "2/3", 0.8021]], "relaxed_in": "r²SCAN", "starting_structure": "a calculated one from the Alexandria database"}, "values": {"filled_shells": {"Y 4d": {"electrons_per_atom": 2.4, "centre_eV": -2.54, "lower_mark_eV": -6.4, "upper_mark_eV": -0.4}, "Ga 4s": {"electrons_per_atom": 1.4, "centre_eV": -6.2, "lower_mark_eV": -8.5, "upper_mark_eV": -2.1}, "Ga 4p": {"electrons_per_atom": 2.5, "centre_eV": -2.64, "lower_mark_eV": -6.5, "upper_mark_eV": -0.6}}, "states_at_the_fermi_level_per_eV_per_atom": 0.43, "mean_states_per_eV_per_atom_in_ranges_from_the_fermi_level": {"−1.5 to 0 eV": 0.4, "−0.3 to 0 eV": 0.38, "0 to 0.3 eV": 0.51, "0 to 1.5 eV": 0.38}, "shares_at_the_fermi_level_percent": {"Ga 4p": 51, "Y 4d": 24, "Ga 4s": 12, "the rest": 13}, "states_at_the_fermi_level_per_eV_per_atom_of_its_element": {"Y 4d": 0.62, "Ga 4s": 0.1, "Ga 4p": 0.44}}, "ground_state": {"method": "r²SCAN", "program": "our DFT code", "energy_above_hull_meV_per_atom": 121, "magnetic_order": "none"}, "notes_on_the_results": {"notes": ["Within 1.5 eV of the Fermi level the density of states, per eV and atom and averaged over about 0.1 eV, is highest (0.59) at +1.45 eV. Within 1.5 eV of the Fermi level it is lowest (0.13) at +0.85 eV."]}, "run_times": {"this_property": ["Our DFT code, r²SCAN single point with density of states (6 atoms, 486 k-points, 2,816-point k-mesh for the density of states): 13 s on 16 vCPUs (Intel Xeon)."]}}